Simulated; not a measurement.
{"formula": "CdSe0.1Te0.9", "space_group": "P6_3mc", "property": "random alloy", "of": {"alloy": "CdSe1-xTex", "x": 0.9}, "method": {"name": "r²SCAN+rVV10 on a special quasirandom cell of 80 atoms, at 0 K and without the entropy of mixing; the gap is HSE06's without spin–orbit coupling, self-consistent on one k-point, plus what a dense mesh adds in the end members, and with degenerate band edges averaged", "program": "The DFT code, and icet 4.0 for the arrangement", "known_error": "In our tests on 14 alloys of tetrahedral semiconductors, the gap (with spin–orbit coupling, where that was calculated) was on average 0.2 eV narrower than the measured one (mostly at low temperature); and six alloys' interaction parameters lay on average 0.03 eV from those fitted to phase diagrams, usually above."}, "notes": ["The cell holds only 4 Se atoms, so it is a rough stand-in for a random alloy, above all for the bowing.", "The distances are means over each shared site's 4 nearest atoms.", "The formation energy is relative to hcp Cd, trigonal Te and trigonal Se.", "Our list of phases has no other structure of this formula, so none was compared."], "values": {"band_gap_eV": 1.55, "band_gap_with_spin_orbit_eV": 1.3, "gap_type": "direct", "valence_top_at": "Γ", "conduction_bottom_at": "Γ", "bowing_at_this_x_eV": 0.63, "end_members_gaps_in_this_structure_eV": {"CdSe": 1.58, "CdTe": 1.61}, "mixing_energy_meV_per_atom": 3.7, "interaction_parameter_eV_per_shared_site": 0.083, "formation_energy_eV_per_atom": -0.531, "density_g_per_cm3": 5.75, "volume_Å3_per_atom": 33.95, "volume_above_vegards_law_percent": -0.1, "mean_nearest_neighbour_distances_Å": {"Cd–Se": 2.67, "Cd–Te": 2.82}}, "structure": {"cell": {"a": 4.572, "c": 7.503}, "sites": [["Cd", "2b", "1/3", "2/3", 0], [{"Se": 0.1, "Te": 0.9}, "2b", "1/3", "2/3", 0.3742]], "relaxed_in": "r²SCAN+rVV10", "starting_structure": "one between the relaxed CdSe and CdTe, both begun in the structure of CdSe, which is a measured one from the Crystallography Open Database"}, "ground_state": {"method": "r²SCAN+rVV10", "program": "dft", "energy_above_hull_meV_per_atom": 6}, "notes_on_the_results": {"notes": ["The gap with spin–orbit coupling is HSE06's, less the 0.25 eV that the coupling takes from r²SCAN+rVV10's gap in this cell.", "The structure is the supercell's average, in CdSe's symmetry, and the atoms lie up to 0.19 Å from its sites. A learned potential took the relaxation's first steps, and DFT finished it."]}, "run_times": {"this_property": ["r²SCAN+rVV10 single point, 6 runs (4 atoms): from 5 s (320 k-points) to 16 s (108 k-points, spin-polarised) on 4 vCPUs, summing to 57 s.", "r²SCAN+rVV10 relaxation, 2 runs (4 atoms): 16 s (108 k-points, 4 steps) and 21 s (75 k-points, 7 steps) on 4 vCPUs.", "r²SCAN+rVV10 relaxation (80 atoms, 2×2×2 k-mesh, 4 steps): 24 min on 16 vCPUs (Intel Xeon).", "r²SCAN+rVV10 single point with band energies, 6 runs (4 atoms): from 3 s (75 k-points, bands at 3 k-points) to 8 s (108 k-points, bands at 64 k-points) on 4 vCPUs, summing to 35 s.", "r²SCAN+rVV10 single point with band energies (80 atoms, 1 k-point, bands at 1 k-point): 2.5 min on 16 vCPUs (Intel Xeon).", "The learned potential PET-MAD, first guess at the structure, which DFT may not use (4 atoms): 13 s on 4 vCPUs (Intel Xeon).", "The learned potential PET-MAD, relaxations of the shaken end members, with the choice of their supercell (80 atoms): 26 s on 4 vCPUs (Intel Xeon).", "HSE06 single point with band energies, 4 runs (4 atoms, bands at 1 k-point): from 17 s to 44 s (both of those: 20 k-points) on 16 vCPUs, summing to 1.9 min.", "icet and the learned potential PET-MAD, search for a special quasirandom structure, and its relaxation to start DFT from (80 atoms): 26 s on 4 vCPUs (Intel Xeon).", "r²SCAN+rVV10+SOC single point with band energies, 2 runs (4 atoms, 20 k-points, bands at 1 k-point): 15 to 19 s each on 4 vCPUs (AMD EPYC).", "r²SCAN+rVV10+SOC single point with band energies (80 atoms, 1 k-point, bands at 1 k-point): 43 min on 32 vCPUs (AMD EPYC).", "HSE06 single point with unfolded bands (80 atoms, 1 k-point, bands at 1 k-point): 12 min on 32 vCPUs (AMD EPYC).", "Together these used 37 vCPU-hours.", "Its runs, timed or not, include those on its pure end members."]}}